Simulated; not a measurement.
{"formula": "HfTi2NiPd3As4", "space_group": "Pm", "property": "electric field gradients and quadrupole couplings", "method": {"name": "r²SCAN", "program": "our DFT code", "known_error": "In our tests on 74 crystals, 83 quadrupole couplings of various elements lay typically 10% from the measured ones, and within 25% four times in five, though small ones can be far off."}, "notes": ["The gradients are for atoms at rest. Vzz is the tensor's principal value of largest size. A coupling is the size of eQVzz/h, for the isotope's tabulated quadrupole moment Q (Stone, IAEA, INDC(NDS)-0833, 2021). A site's number counts its element's sites in the structure's order.", "Spin–orbit coupling is left out, which can move the gradients at and beside Hf. In our tests it moved some heavy elements' by next to nothing, and Bi's in Bi₂Se₃ by over half.", "The gradient at Ni is less sure than the known error says. In our repeats of gradients over 0.3 × 10²¹ V/m² that passed our other checks, our DFT code's and VASP's sizes differed by over a quarter at 17 of 48 sites of Ni and 12 of 44 of Ir, against 4% of all others."], "caution": "Some of these results are doubtful; see the notes after them.", "values": {"sites": {"Hf": {"Vzz_1e21_V_per_m2": -12.7, "asymmetry": 0.07, "isotope": "177Hf", "quadrupole_coupling_size_MHz": 1034, "highest_NQR_line_MHz": 221}, "Ti1": {"Vzz_1e21_V_per_m2": -1.55, "asymmetry": 0.13, "isotope": "49Ti", "quadrupole_coupling_size_MHz": 9.26, "highest_NQR_line_MHz": 1.98}, "Ti2": {"Vzz_1e21_V_per_m2": 2.51, "asymmetry": 0.98, "isotope": "49Ti", "quadrupole_coupling_size_MHz": 15.0, "highest_NQR_line_MHz": 2.89}, "Ni": {"Vzz_1e21_V_per_m2": -2.42, "asymmetry": 0.68, "isotope": "61Ni", "quadrupole_coupling_size_MHz": 9.48, "highest_NQR_line_MHz": 5.09}, "Pd1": {"Vzz_1e21_V_per_m2": null}, "Pd2": {"Vzz_1e21_V_per_m2": null}, "Pd3": {"Vzz_1e21_V_per_m2": null}, "As1": {"Vzz_1e21_V_per_m2": 2.92, "asymmetry": 0.51, "Vzz_axis": "towards a neighbouring Pd", "isotope": "75As", "quadrupole_coupling_size_MHz": 22.0, "highest_NQR_line_MHz": 11.5}, "As2": {"Vzz_1e21_V_per_m2": -15.0, "asymmetry": 0.4, "Vzz_axis": "towards a neighbouring Hf", "isotope": "75As", "quadrupole_coupling_size_MHz": 113, "highest_NQR_line_MHz": 57.9}, "As3": {"Vzz_1e21_V_per_m2": 11.1, "asymmetry": 0.25, "Vzz_axis": "along c (towards a neighbouring Pd)", "isotope": "75As", "quadrupole_coupling_size_MHz": 83.8, "highest_NQR_line_MHz": 42.4}, "As4": {"Vzz_1e21_V_per_m2": 4.91, "asymmetry": 0.08, "Vzz_axis": "at 28° to its shortest bond (to Pd)", "isotope": "75As", "quadrupole_coupling_size_MHz": 37.0, "highest_NQR_line_MHz": 18.5}}}, "structure": {"cell": {"a": 6.501, "b": 3.807, "c": 7.391, "beta": 90.13}, "sites": [["Hf", "1a", 0, 0, 0], ["Ti", "1a", 0.4899, 0, 0.1383], ["Ti", "1b", 0.5658, 0.5, 0.5157], ["Ni", "1a", 0.4077, 0, 0.7663], ["Pd", "1a", 0.9045, 0, 0.3833], ["Pd", "1b", 0.195, 0.5, 0.2552], ["Pd", "1b", 0.6599, 0.5, 0.8865], ["As", "1a", 0.3006, 0, 0.4614], ["As", "1a", 0.7918, 0, 0.6956], ["As", "1b", 0.2712, 0.5, 0.9138], ["As", "1b", 0.7658, 0.5, 0.2055]], "relaxed_in": "r²SCAN", "starting_structure": "a calculated one from the Open Quantum Materials Database"}, "ground_state": {"method": "r²SCAN", "program": "our DFT code", "energy_above_hull_meV_per_atom": 41, "magnetic_order": "none"}, "notes_on_the_results": {"notes": ["In 10²¹ V/m², Vzz comes out as −2.61 (asymmetry 0.29) at Pd1, +1.07 (asymmetry 0.19) at Pd2 and +2.36 (asymmetry 0.63) at Pd3. That isn't given as a value, since it's what is left of large parts that cancel, on which our codes have disagreed.", "By Löwdin's projections, As2's p orbital along the axis of Vzz holds 1.37 electrons, and the two across it 1.23 each on average; As3's p orbital along the axis of Vzz holds 1.21 electrons, and the two across it 1.32 each on average; As4's p orbital along the axis of Vzz holds 1.28 electrons, and the two across it 1.31 each on average. These counts move charge from anions to cations, so they compare only between sites with like neighbours, and to about 0.03 electron. In our tests an imbalance of under 0.2 electron followed the gradient poorly.", "At Hf, Ti1, Ti2 and Ni, a coarser mesh of k-points may change the gradient by up to a quarter, or by 0.04 × 10²¹ V/m² where it is small.", "Where the asymmetry is near 1, Vzz's sign and axis say little."]}, "run_times": {"this_property": ["Our DFT code, r²SCAN single point with electric field gradients, 2 runs (11 atoms): 40 s (480 k-points) and 1.7 min (1,008 k-points) on 16 vCPUs (Intel Xeon).", "Our DFT code, r²SCAN single point (11 atoms, 480 k-points): 73 s on 16 vCPUs (Intel Xeon).", "Together these used 57 vCPU-minutes."]}}